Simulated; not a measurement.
{"formula": "C4H14N2O10S2V", "space_group": "P-1", "property": "effective masses", "method": {"name": "r²SCAN+U+rVV10 without spin–orbit coupling or phonons, as the bare bands' conductivity masses, averaged over each edge's carriers at 300 K", "program": "The DFT code and BoltzTraP2 26.3.1"}, "notes": ["A carrier's mass is the harmonic mean over directions.", "The distance to the next band is the least at one k-point, among the states within 0.1 eV of the edge.", "A density-of-states mass is that of one band with both spins which would hold as many carriers.", "The moments are held in their order, which a real crystal may have lost at 300 K. Another order, even of nearly the same energy, can halve or double a heavy mass.", "Values are capped at 50 mₑ. A heavier mass is only rough, and the interpolation's noise can make it far too light.", "These masses can depend strongly on the U, and with the same U two codes differed by a quarter in one of our tests. Real carriers in such a crystal may hop as small polarons, which are left out.", "Coordinates of k are in the reciprocal axes of the conventional cell.", "The remaining notes are on the crystal's structure and ground state.", "r²SCAN+U+rVV10 can choose the wrong magnetic order, or give one to a crystal that really has none.", "A U can give moments to a compound with one d electron that really has none, as it does the metal SrVO₃, and VO₂, whose ions really pair."], "caution": "Some of these results are doubtful; see the notes after them.", "structure": {"cell": {"a": 6.217, "b": 6.961, "c": 15.356, "alpha": 90.02, "beta": 91.25, "gamma": 115.89}, "sites": [["N", "2i", 0.0177, 0.1229, 0.0771], ["N", "2i", 0.1577, 0.5675, 0.5747], ["H", "2i", -0.0021, 0.7572, 0.3928], ["H", "2i", 0.0183, 0.2571, 0.1063], ["H", "2i", 0.0291, 0.0241, 0.1254], ["H", "2i", 0.0613, 0.601, 0.6211], ["H", "2i", 0.1558, 0.307, 0.5071], ["H", "2i", 0.2256, 0.8705, 0.0173], ["H", "2i", 0.2269, 0.303, 0.9748], ["H", "2i", 0.2805, 0.8749, 0.5222], ["H", "2i", 0.2457, 0.0521, 0.6977], ["H", "2i", 0.3197, 0.5922, 0.6035], ["H", "2i", 0.3232, 0.6844, 0.4564], ["H", "2i", 0.3567, 0.0341, 0.9254], ["H", "2i", 0.3892, 0.252, 0.0607], ["H", "2i", 0.5074, 0.0592, 0.6994], ["V", "2i", 0.4422, 0.5717, 0.2324], ["C", "2i", 0.034, 0.3375, 0.5487], ["C", "2i", 0.1994, 0.7109, 0.4985], ["C", "2i", 0.2139, 0.9867, 0.9722], ["C", "2i", 0.2275, 0.1823, 0.0198], ["O", "2i", 0.0051, 0.11, 0.3566], ["O", "2i", 0.0683, 0.7999, 0.1617], ["O", "2i", 0.1348, 0.5842, 0.8633], ["O", "2i", 0.1278, 0.5626, 0.2647], ["O", "2i", 0.2417, 0.4242, 0.7407], ["O", "2i", 0.2824, 0.2459, 0.2364], ["O", "2i", 0.3699, 0.0646, 0.3588], ["O", "2i", 0.3904, 0.4192, 0.3738], ["O", "2i", 0.4115, 0.1312, 0.7203], ["O", "2i", 0.4368, 0.5948, 0.1298], ["S", "2i", 0.045, 0.4104, 0.7996], ["S", "2i", 0.2574, 0.2024, 0.3325]], "relaxed_in": "r²SCAN+U+rVV10 (U = 1 eV on V)", "starting_structure": "a measured one from the Crystallography Open Database"}, "values": {"electron_mass_mₑ": 7.6, "electron_masses_by_direction_mₑ": {"along a": 2.6, "normal to the ac plane": "over 50", "along c": "over 50"}, "electron_density_of_states_mass_mₑ": 7.4, "effective_density_of_conduction_states_at_300_K_per_cm3": 5e+20, "conduction_bottom_at": "zone-boundary point k = (0.5, −0.5, 0)", "distance_to_the_next_conduction_band_of_its_spin_eV": 0.0, "distance_to_the_conduction_bottom_of_the_other_spin_eV": 0.72, "hole_mass_mₑ": 11, "hole_masses_by_direction_mₑ": {"along a": 4.0, "normal to the ac plane": "over 50", "along c": "over 50"}, "hole_density_of_states_mass_mₑ": 8.0, "effective_density_of_valence_states_at_300_K_per_cm3": 5.7e+20, "valence_top_at": "Γ", "distance_to_the_next_valence_band_of_its_spin_eV": 0.0, "distance_to_the_valence_top_of_the_other_spin_eV": 1.33}, "ground_state": {"method": "r²SCAN+U+rVV10", "program": "dft", "energy_above_hull_meV_per_atom": 114, "magnetic_order": "ferromagnetic", "kind_of_order_is_decided_in_this_method": false}, "notes_on_the_results": {"notes": ["Electrons, whose edge lies at the zone-boundary point k = (0.5, −0.5, 0): 2.56 mₑ along a, 490 normal to the ac plane and 5200 along c, with a harmonic mean of 7.63. Their density-of-states mass, that of one band with both spins which would hold as many carriers as all their valleys do, is 7.37 mₑ. At the edge's own wavevector, the next band of its spin lies 0.02 eV higher. Among the states within 0.1 eV of the edge, that vertical distance falls to zero. The other spin's edge lies about 0.72 eV higher.", "Holes, whose edge lies at Γ: 4.01 mₑ along a, 71 normal to the ac plane and 7200 along c, with a harmonic mean of 11.4. Their density-of-states mass, that of one band with both spins which would hold as many carriers as all their valleys do, is 8.04 mₑ. Two bands of one spin meet at the edge. The other spin's edge lies about 1.33 eV lower.", "The remaining notes are on the crystal's structure and ground state.", "The magnetic order is undecided, since the lowest states are too close to rank with confidence.", "The gap depends on the order: in r²SCAN+U+rVV10 and on the same k-points, another state, with opposed spins and no net moment, has a gap that is 0.17 eV wider."], "on_the_method": {"known_error": "We have no test on magnets or on bands as narrow as its electrons' and holes', whose masses depend strongly on the functional and the U, and whose real carriers often hop as small polarons."}}, "run_times": {"this_property": ["r²SCAN+U+rVV10 single point with band energies, 4 runs (66 atoms, 72 k-points, spin-polarised): from 76 s (bands at 58 k-points) to 2.8 min (bands at 274 k-points) on 16 vCPUs (AMD EPYC), summing to 9.4 min.", "BoltzTraP2, band interpolation and Boltzmann transport (66 atoms, 6 bands, 292 irreducible k-points): 2 s on 4 vCPUs (AMD EPYC).", "Together these used 2.5 vCPU-hours."]}}